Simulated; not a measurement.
{"formula": "Ba6SbSe4", "space_group": "Cmcm", "property": "electric field gradients and quadrupole couplings", "method": {"name": "r²SCAN+rVV10", "program": "dft", "known_error": "In our tests on 74 crystals, none a known magnet or with a U, 83 quadrupole couplings lay typically 10% from the measured ones, but small ones can be far off, and in four salts with nearly degenerate d orbitals Fe's Mössbauer splittings were mostly 1.6 to 3 times too large."}, "notes": ["The gradients are for atoms at rest. Vzz is the tensor's principal value of largest size. A coupling is the size of eQVzz/h, for the isotope's tabulated quadrupole moment Q (Stone, IAEA, INDC(NDS)-0833, 2021). A site's number counts its element's sites in the structure's order.", "Spin–orbit coupling is left out, which can move the gradients at and beside Sb. In our tests it moved some heavy elements' by next to nothing, and Bi's in Bi₂Se₃ by over half.", "The gradients are those of the magnetic state, whose order, uneven filling of the orbitals or slight distortion can give a site a gradient or an asymmetry that the structure's symmetry forbids. Where it makes a site's atoms differ, the largest is given. An NQR line leaves out the hyperfine field of that order, which would split it.", "The remaining notes are on the crystal's structure and ground state.", "r²SCAN+rVV10 can give a metal moments that are too large, or that the real one lacks, and can choose the wrong order."], "caution": "Some of these results are doubtful; see the notes after them.", "structure": {"cell": {"a": 4.748, "b": 15.308, "c": 23.603}, "sites": [["Ba", "4a", 0, 0, 0], ["Ba", "4c", 0, 0.1732, 0.25], ["Ba", "8f", 0, 0.2727, 0.5858], ["Ba", "8f", 0, 0.4543, 0.1654], ["Sb", "4c", 0, 0.8403, 0.25], ["Se", "8f", 0, 0.0921, 0.1233], ["Se", "8f", 0, 0.3619, 0.0415]], "relaxed_in": "r²SCAN+rVV10", "starting_structure": "a calculated one from the Alexandria database"}, "values": {"sites": {"Ba1": {"Vzz_1e21_V_per_m2": -3.58, "asymmetry": 0.42, "isotope": "137Ba", "quadrupole_coupling_size_MHz": 20.4, "highest_NQR_line_MHz": 10.5}, "Ba2": {"Vzz_1e21_V_per_m2": 1.44, "asymmetry": 0.84, "isotope": "137Ba", "quadrupole_coupling_size_MHz": 8.2, "highest_NQR_line_MHz": 4.56}, "Ba3": {"Vzz_1e21_V_per_m2": 7.03, "asymmetry": 0.3, "isotope": "137Ba", "quadrupole_coupling_size_MHz": 40.1, "highest_NQR_line_MHz": 20.4}, "Ba4": {"Vzz_1e21_V_per_m2": 6.46, "asymmetry": 0.34, "isotope": "137Ba", "quadrupole_coupling_size_MHz": 36.8, "highest_NQR_line_MHz": 18.8}, "Sb": {"Vzz_1e21_V_per_m2": -12.6, "asymmetry": 0.65, "Vzz_axis": "along a", "isotope": "121Sb", "quadrupole_coupling_size_MHz": 165, "highest_NQR_line_MHz": 46.3}, "Se1": {"Vzz_1e21_V_per_m2": -1.72, "asymmetry": 0.21}, "Se2": {"Vzz_1e21_V_per_m2": -1.07, "asymmetry": 0.19}}}, "ground_state": {"method": "r²SCAN+rVV10", "program": "dft", "energy_above_hull_meV_per_atom": 34, "magnetic_order": "ferromagnetic", "kind_of_order_is_decided_in_this_method": false}, "notes_on_the_results": {"notes": ["By Löwdin's projections, Sb's p orbital along the axis of Vzz holds 1.37 electrons, and the two across it 1.33 each on average. These counts move charge from anions to cations, so they compare only between sites with like neighbours, and to about 0.03 electron. In our tests an imbalance of under 0.2 electron followed the gradient poorly.", "At Ba1, Ba2, Ba3, Ba4, Se1 and Se2, a coarser mesh of k-points may change the gradient by up to a quarter, or by 0.04 × 10²¹ V/m² where it is small.", "Where the asymmetry is near 1, Vzz's sign and axis say little.", "The remaining notes are on the crystal's structure and ground state.", "The magnetic order is undecided, since a rougher run with opposed spins, which are slight within the atomic spheres, ended near or below parallel spins and wasn't followed up.", "The ground state's bands, in r²SCAN+rVV10, touch or overlap only slightly, and that functional can close a real gap."]}, "run_times": {"this_property": ["r²SCAN+rVV10 single point with electric field gradients, 2 runs (22 atoms, spin-polarised): 3.2 min (225 k-points) and 3.8 min (216 k-points) on 16 vCPUs (AMD EPYC).", "r²SCAN+rVV10 single point (22 atoms, 225 k-points, spin-polarised): 4.0 min on 16 vCPUs (AMD EPYC).", "Together these used 2.9 vCPU-hours."]}}